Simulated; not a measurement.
{"formula": "Hg3OCl4", "space_group": "P2_13", "property": "refractive index and optical absorption", "method": {"name": "r²SCAN by independent particles, moved to HSE06's gap, without excitons, local fields, phonons or spin–orbit coupling", "program": "dft", "known_error": "In our tests on 54 crystals with direct gaps over 1.2 eV, it missed the refractive index measured below the gap by 3% on average, while Abbe numbers were about a quarter too high, and absorption near the edge was often only half the measured."}, "notes": ["If p, d or f levels of Hg form a band edge, spin–orbit coupling mixes them, which can brighten a weak or forbidden transition, though not one that parity forbids.", "The onsets share the error of HSE06's gap. In our tests on 150 semiconductors to which it gave 1 to 4 eV, HSE06 missed the measured gap by 0.3 eV on average, and was up to about 1 eV too narrow in ionic ones.", "The remaining notes are on the crystal's structure and ground state.", "The gap of a halide in r²SCAN is typically 25 to 35% too narrow, by our tests."], "caution": "Some of these results are doubtful; see the notes after them.", "values": {"refractive_index_at_long_wavelengths": 1.99, "electronic_permittivity": 3.95, "refractive_index_at_589_nm": 2.05, "abbe_number": 19, "onset_of_direct_absorption_at_1_per_μm_eV": 3.31, "onset_above_band_gap_eV": 0.54, "onset_of_direct_absorption_at_10_per_μm_eV": 4.23, "direct_absorption_at_589_nm_per_μm": 0, "efficiency_of_an_ideal_solar_cell_0.5_μm_thick_by_direct_absorption_percent": 2.2}, "measured": ["Measured: refractive index 2.001 (at 589 nm)."], "structure": {"cell": {"a": 9.316}, "sites": [["Hg", "12b", 0.0174, 0.268, 0.4288], ["O", "4a", 0.9296, 0.9296, 0.9296], ["Cl", "4a", 0.321, 0.321, 0.321], ["Cl", "12b", 0.0565, 0.5861, 0.2236]], "relaxed_in": "r²SCAN", "starting_structure": "a measured one from the Crystallography Open Database"}, "ground_state": {"method": "r²SCAN", "program": "dft", "energy_above_hull_meV_per_atom": 0, "magnetic_order": "none"}, "notes_on_the_results": {"notes": ["Every transition is moved up by 0.86 eV, which makes the least direct gap 2.99 eV, as in HSE06. The band gap in HSE06 is 2.77 eV, and without phonons nothing is absorbed between the two.", "The transition across r²SCAN's least direct gap, at Γ, is weak: its Kane energy 2|p|²/m is 0.06 eV, as a mean over polarisations. That is summed over the 3 transitions within about 0.03 eV of the lowest. The first transition at that point whose mean Kane energy is 1 eV or more lies 0.62 eV higher.", "Direct absorption that is under 1 per μm, but can still matter in a thick piece, begins at the least direct gap of 2.99 eV.", "Up to 10 eV, the mean ε₂, smoothed by 0.1 eV, has peaks of 4.6 at 6.1 eV and 5.3 at 8.1 eV.", "Sunlight (AM1.5G) offers 3.4 mA/cm² above the band gap of 2.77 eV, of which a film 500 nm thick on a mirror, with no reflection at its front, absorbs 1.0 by direct transitions. With only the radiative loss of a perfect absorber with that gap, a film's efficiency would be 2.2%.", "Spin–orbit coupling, which is left out, narrows the least direct gap by 0.10 eV, and may move the onsets by as much."]}, "run_times": {"this_property": ["HSE06 single point with band energies (32 atoms, 3×3×3 k-mesh, bands at 3 k-points): 49 s on 32 vCPUs (AMD EPYC).", "r²SCAN single point with independent-particle optics (32 atoms, 3×3×3 k-mesh, 334 bands, k·p interpolation between the k-points): 1.9 min on 4 vCPUs (AMD EPYC).", "r²SCAN single point with independent-particle optics (32 atoms, 3×3×3 k-mesh, 1 k-point for the optics, 56 empty bands): 51 s on 4 vCPUs (AMD EPYC).", "Together these used 37 vCPU-minutes."]}}